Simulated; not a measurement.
{"formula": "YSc2Ga", "space_group": "P4/mmm", "property": "magnetic ground state among collinear orders", "method": {"name": "r²SCAN", "program": "dft", "known_error": "On metals with no moment on V to Ni or in an f shell in our tests, it told rightly whether a magnet has a net moment or is an antiferromagnet in 4 of 7, gave moments to 7 of 18 that have no magnetic order, and made weak magnets' moments several times too large. Its competing phases and elements may have used any of our builds. Put on one zero, their energies agreed within 0.13 meV per atom in nine of ten, but about one magnetic run in fifty ended in another state."}, "notes": ["The moments are spins alone, and a site's is that within a sphere whose radius is about 0.4 of its atom's shortest bond.", "The polarisation is averaged over about 0.1 eV."], "caution": "Some of these results are doubtful; see the notes after them.", "structure": {"cell": {"a": 3.342, "c": 8.54}, "sites": [["Y", "1a", 0, 0, 0], ["Sc", "2h", 0.5, 0.5, 0.3013], ["Ga", "1b", 0, 0, 0.5]], "relaxed_in": "r²SCAN", "starting_structure": "a calculated one from the Alexandria database"}, "values": {"magnetic_order": "ferromagnetic", "kind_of_order_is_decided_in_this_method": false, "net_moment_μB_per_formula_unit": 0.45, "magnetisation_T": 0.054, "site_moments_μB": {"Y": 0.09, "Sc": 0.08}, "spin_polarisation_at_fermi_level_percent": 16, "list_of_orders": [{"order": "parallel spins", "energy_meV_per_magnetic_atom": 0}, {"order": "no moments", "energy_meV_per_magnetic_atom": 0.3}]}, "ground_state": {"method": "r²SCAN", "program": "dft", "energy_above_hull_meV_per_atom": 137}, "notes_on_the_results": {"notes": ["By their coarse meshes of k-points, the list's energies can be several meV off.", "The magnetic order is undecided, since the lowest states are too close to rank with confidence. One of them has no moments, and the values are for another. DFT often gives a metal weak moments that the real one lacks, so this one's may not be real.", "This is the lowest state found from eight collinear starts. The list's distances and energies, per Y or Sc atom, are from rougher runs with fewer k-points, on the structure relaxed from parallel spins. With the two compared states relaxed and with the full k-points, the best other state lies 0.9 meV per Y or Sc atom higher."]}}